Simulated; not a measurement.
{"material": "amorphous Hf₀.₆B₀.₄O₁.₈ on InGaAs₂", "family": "amorphous insulators on silicon, germanium and other cubic channels", "design": {"channel": "InGaAs2", "host": "Hf", "guest": "B", "share": 0.4, "nitrogen": 0}, "what": "one cell of amorphous Hf₀.₆B₀.₄O₁.₈", "formula": "Hf24B16O72", "method": "Quenched from the melt with the learned potential PET-MAD, which also gave the vibrations, and relaxed with its cell in r²SCAN (our DFT code). The gap with vibrations is from one snapshot, so its difference from the gap at rest is noisy. A gap is at Γ. It passes over one filled level for every 20 anions, and up to as many empty ones that are spread over fewer than ten atoms. The optical permittivity is from r²SCAN in VASP.", "check_against_measurements": {"summary": "This method failed its check, against internal photoemission from one group on 12 channels and photoemission from seven groups on silicon. Between channels, a change in the insulator's conduction edge over the channel's valence edge was 0.68 eV off (root mean square), where 0.5 was allowed and predicting no change gives 0.70. A change of insulator was 0.69 eV off for electrons, against 0.64, and 0.87 for holes, against 0.92. Without silica, both were about twice as far off as predicting no change. Against internal photoemission, the conduction edges of insulators other than silica lay 0.5 eV too low on silicon, on average, and 0.5 eV too high on germanium. Barriers for holes were 0.7 eV too high on average, and Al₂O₃'s and HfO₂'s on silicon 0.9 to 2.3 eV too high. Nine of the alloy channels weren't compared, SiGe among them. The channel's gap, which the barrier for electrons subtracts, is unchecked, as are the density, the permittivity and the bonds.", "properties": {}}, "caveats": ["By our own rule, a cell is partly crystallised if its cations' strongest Bragg peak is over half a perfect crystal's. Glassy ones have 0.15 to 0.4 of it, and some lie between.", "The hybrid's gaps of these glasses can miss those of real films by about 2 eV either way. Silica's is 9.9 eV against a measured 8.9 (Afanas'ev and Stesmans, 2000)."], "quench_ps": 14.1, "partly_crystallised": false, "density_g_cm3": 6.289, "optical_permittivity_zz": 3.281, "gap_ev": {"r2scan": 4.82, "hse06": 5.981, "dielectric_dependent_pbe0": 7.285, "dielectric_dependent_pbe0_with_vibrations": 6.817}, "cations": {"B": {"anions_around": 3.062, "median_bond_angstrom": 1.377}, "Hf": {"anions_around": 6.083, "median_bond_angstrom": 2.119}}, "largest_force_left_ev_angstrom": 0.15, "structure_from_learned_potential": {"lattice_angstrom": [[11.477, 0.0, 0.0], [0.0, 11.477, 0.0], [0.0, 0.0, 11.477]], "sites_fractional": [["O", 0.5047, 0.138, 0.5453], ["O", 0.1454, 0.912, 0.481], ["O", 0.3973, 0.0138, 0.4077], ["Hf", 0.7193, 0.4077, 0.1166], ["O", 0.4351, 0.123, 0.9961], ["Hf", 0.6808, 0.7864, 0.8674], ["Hf", 0.425, 0.8174, 0.9916], ["O", 0.9223, 0.105, 0.9089], ["Hf", 0.5012, 0.0797, 0.8464], ["O", 0.1138, 0.8838, 0.7901], ["O", 0.9894, 0.7281, 0.6476], ["O", 0.4404, 0.5316, 0.363], ["O", 0.835, 0.1012, 0.396], ["O", 0.6492, 0.1658, 0.8647], ["O", 0.0718, 0.464, 0.192], ["Hf", 0.4443, 0.7253, 0.694], ["B", 0.1078, 0.1055, 0.1919], ["Hf", 0.9154, 0.1263, 0.0807], ["O", 0.5454, 0.9205, 0.9021], ["Hf", 0.8187, 0.4631, 0.8376], ["O", 0.3132, 0.4045, 0.1686], ["B", 0.5663, 0.5543, 0.5846], ["B", 0.2324, 0.8757, 0.8159], ["Hf", 0.5435, 0.5585, 0.936], ["O", 0.6268, 0.4671, 0.5386], ["O", 0.4296, 0.439, 0.8928], ["O", 0.8998, 0.0219, 0.7058], ["O", 0.4222, 0.6807, 0.8607], ["B", 0.0623, 0.7886, 0.112], ["O", 0.9461, 0.6569, 0.3068], ["O", 0.4485, 0.236, 0.7202], ["O", 0.6256, 0.4889, 0.3074], ["B", 0.3417, 0.6923, 0.2273], ["O", 0.8472, 0.4824, 0.0177], ["O", 0.4116, 0.0396, 0.7046], ["O", 0.5804, 0.5033, 0.0924], ["Hf", 0.9473, 0.9377, 0.8382], ["O", 0.947, 0.4146, 0.4373], ["B", 0.9541, 0.4508, 0.5566], ["O", 0.0721, 0.2075, 0.6687], ["O", 0.4204, 0.7511, 0.2967], ["B", 0.8583, 0.7061, 0.3762], ["O", 0.1616, 0.4898, 0.9599], ["O", 0.3768, 0.2074, 0.168], ["O", 0.5951, 0.0458, 0.3839], ["Hf", 0.9331, 0.5749, 0.1484], ["Hf", 0.0582, 0.7966, 0.3777], ["B", 0.8112, 0.1973, 0.4596], ["B", 0.456, 0.1358, 0.1106], ["O", 0.7385, 0.2767, 0.3924], ["O", 0.5028, 0.5461, 0.6872], ["O", 0.3472, 0.6771, 0.107], ["Hf", 0.4938, 0.9287, 0.2722], ["O", 0.8184, 0.0235, 0.1714], ["Hf", 0.7646, 0.4507, 0.4301], ["Hf", 0.0586, 0.3428, 0.3231], ["O", 0.282, 0.8896, 0.9197], ["O", 0.8564, 0.7792, 0.7934], ["O", 0.5965, 0.7982, 0.7192], ["O", 0.9909, 0.8468, 0.0293], ["O", 0.093, 0.8376, 0.2136], ["O", 0.0564, 0.4424, 0.6131], ["O", 0.9426, 0.5899, 0.7976], ["O", 0.8904, 0.8103, 0.4201], ["Hf", 0.7165, 0.1216, 0.2689], ["B", 0.8718, 0.8153, 0.0351], ["O", 0.1156, 0.2093, 0.4364], ["O", 0.5835, 0.7266, 0.0024], ["O", 0.2972, 0.8356, 0.7209], ["O", 0.8407, 0.7176, 0.0904], ["O", 0.5558, 0.6644, 0.5319], ["Hf", 0.1634, 0.7451, 0.6343], ["O", 0.7598, 0.6409, 0.3981], ["B", 0.6888, 0.2745, 0.8537], ["O", 0.1858, 0.4148, 0.4076], ["Hf", 0.1014, 0.4758, 0.8015], ["O", 0.8316, 0.4627, 0.2432], ["O", 0.0739, 0.0521, 0.0936], ["Hf", 0.2797, 0.5596, 0.4491], ["O", 0.848, 0.2276, 0.5652], ["O", 0.5485, 0.0861, 0.1736], ["O", 0.7718, 0.2401, 0.1412], ["O", 0.4063, 0.9108, 0.1313], ["Hf", 0.5818, 0.6691, 0.3599], ["O", 0.3282, 0.6868, 0.5612], ["O", 0.677, 0.366, 0.9342], ["B", 0.5004, 0.0714, 0.4521], ["O", 0.6935, 0.5987, 0.8469], ["Hf", 0.9161, 0.1959, 0.7233], ["O", 0.9619, 0.3611, 0.826], ["O", 0.8488, 0.4858, 0.5945], ["O", 0.325, 0.4337, 0.5696], ["O", 0.7583, 0.3074, 0.7623], ["O", 0.6252, 0.8218, 0.3002], ["Hf", 0.3936, 0.3968, 0.7333], ["B", 0.3882, 0.3203, 0.2], ["Hf", 0.1822, 0.3078, 0.5772], ["B", 0.4137, 0.1421, 0.6347], ["O", 0.1311, 0.6682, 0.4702], ["B", 0.5118, 0.4505, 0.3145], ["O", 0.0818, 0.6717, 0.0921], ["O", 0.2993, 0.1667, 0.5705], ["O", 0.2519, 0.6311, 0.2771], ["O", 0.0336, 0.2073, 0.2085], ["O", 0.1867, 0.0693, 0.271], ["Hf", 0.2161, 0.535, 0.1108], ["B", 0.9283, 0.697, 0.7411], ["O", 0.1827, 0.6153, 0.7374], ["O", 0.4853, 0.3445, 0.2699], ["Hf", 0.2196, 0.0642, 0.4397], ["O", 0.225, 0.3595, 0.753], ["O", 0.805, 0.8871, 0.9647]]}, "structure_after_r2scan": {"lattice_angstrom": [[11.553, 0.549, -0.194], [0.549, 11.278, 0.35], [-0.194, 0.35, 11.407]], "sites_fractional": [["O", 0.5099, 0.1277, 0.5471], ["O", 0.1259, 0.9289, 0.5004], ["O", 0.4, 0.0116, 0.415], ["Hf", 0.7612, 0.3797, 0.105], ["O", 0.4374, 0.1425, 0.9911], ["Hf", 0.6782, 0.7801, 0.8767], ["Hf", 0.4296, 0.8163, 0.9961], ["O", 0.9357, 0.0874, 0.8732], ["Hf", 0.5143, 0.0866, 0.8531], ["O", 0.1184, 0.8928, 0.7833], ["O", 0.9878, 0.7695, 0.666], ["O", 0.437, 0.5263, 0.3793], ["O", 0.8483, 0.0753, 0.3999], ["O", 0.6659, 0.1603, 0.8719], ["O", 0.0853, 0.4937, 0.1974], ["Hf", 0.4454, 0.7237, 0.6972], ["B", 0.1023, 0.1284, 0.2028], ["Hf", 0.8839, 0.0627, 0.0488], ["O", 0.5544, 0.9194, 0.9201], ["Hf", 0.8222, 0.4606, 0.8137], ["O", 0.3282, 0.4209, 0.1695], ["B", 0.5671, 0.5388, 0.602], ["B", 0.237, 0.8878, 0.8088], ["Hf", 0.5569, 0.5405, 0.9391], ["O", 0.6302, 0.4463, 0.5617], ["O", 0.4388, 0.4303, 0.9062], ["O", 0.9024, 0.0347, 0.6593], ["O", 0.425, 0.6777, 0.8652], ["B", 0.0435, 0.8032, 0.1324], ["O", 0.8881, 0.6684, 0.2616], ["O", 0.4596, 0.2352, 0.7186], ["O", 0.6218, 0.4736, 0.3293], ["B", 0.338, 0.7025, 0.2326], ["O", 0.8608, 0.4772, 0.0027], ["O", 0.4256, 0.0373, 0.7165], ["O", 0.6139, 0.4739, 0.0986], ["Hf", 0.9407, 0.9286, 0.7873], ["O", 0.9409, 0.4374, 0.4487], ["B", 0.9539, 0.462, 0.5665], ["O", 0.0776, 0.214, 0.6597], ["O", 0.4138, 0.7555, 0.3039], ["B", 0.8355, 0.6879, 0.3654], ["O", 0.1472, 0.5072, 0.9676], ["O", 0.3851, 0.2132, 0.1724], ["O", 0.5956, 0.0349, 0.3849], ["Hf", 0.934, 0.5777, 0.1258], ["Hf", 0.0217, 0.8337, 0.4005], ["B", 0.8182, 0.1833, 0.4398], ["B", 0.4604, 0.1434, 0.1073], ["O", 0.7435, 0.2603, 0.3585], ["O", 0.5027, 0.5332, 0.7017], ["O", 0.3469, 0.6909, 0.1121], ["Hf", 0.49, 0.9278, 0.2744], ["O", 0.8038, 0.9777, 0.1792], ["Hf", 0.7621, 0.4168, 0.4535], ["Hf", 0.0495, 0.3672, 0.3175], ["O", 0.288, 0.9015, 0.9118], ["O", 0.8304, 0.7858, 0.7761], ["O", 0.5839, 0.8013, 0.7294], ["O", 0.9688, 0.8748, 0.0485], ["O", 0.0664, 0.8429, 0.2375], ["O", 0.0597, 0.4617, 0.6179], ["O", 0.9391, 0.5946, 0.7839], ["O", 0.8678, 0.7781, 0.429], ["Hf", 0.7175, 0.095, 0.2652], ["B", 0.8661, 0.831, 0.0082], ["O", 0.1194, 0.2224, 0.4375], ["O", 0.5848, 0.7056, 0.0093], ["O", 0.299, 0.8457, 0.7137], ["O", 0.8374, 0.7203, 0.0208], ["O", 0.5567, 0.6539, 0.5466], ["Hf", 0.1661, 0.7577, 0.6388], ["O", 0.7555, 0.6103, 0.4055], ["B", 0.7037, 0.267, 0.8478], ["O", 0.1744, 0.4333, 0.4152], ["Hf", 0.1023, 0.4754, 0.8068], ["O", 0.8747, 0.4296, 0.2284], ["O", 0.0297, 0.0799, 0.1255], ["Hf", 0.2701, 0.569, 0.452], ["O", 0.8437, 0.2438, 0.5363], ["O", 0.5562, 0.079, 0.1679], ["O", 0.7812, 0.1996, 0.12], ["O", 0.411, 0.9196, 0.1259], ["Hf", 0.5768, 0.6535, 0.3729], ["O", 0.3224, 0.6912, 0.5629], ["O", 0.6958, 0.363, 0.921], ["B", 0.5032, 0.0631, 0.4548], ["O", 0.6915, 0.5952, 0.8407], ["Hf", 0.9269, 0.1993, 0.7131], ["O", 0.9716, 0.3572, 0.8224], ["O", 0.8488, 0.4708, 0.6194], ["O", 0.3223, 0.4373, 0.579], ["O", 0.7662, 0.2966, 0.7521], ["O", 0.6203, 0.8054, 0.3044], ["Hf", 0.3907, 0.3945, 0.7476], ["B", 0.396, 0.3234, 0.2109], ["Hf", 0.1866, 0.3178, 0.5764], ["B", 0.4219, 0.1374, 0.6356], ["O", 0.1158, 0.6929, 0.4728], ["B", 0.5102, 0.439, 0.3347], ["O", 0.0742, 0.6944, 0.0941], ["O", 0.3065, 0.1688, 0.5731], ["O", 0.2505, 0.6439, 0.2783], ["O", 0.0896, 0.2487, 0.2041], ["O", 0.1781, 0.0594, 0.2812], ["Hf", 0.2195, 0.5553, 0.1103], ["B", 0.9176, 0.7084, 0.7361], ["O", 0.1836, 0.6147, 0.7406], ["O", 0.4833, 0.3333, 0.2958], ["Hf", 0.2172, 0.0672, 0.4489], ["O", 0.2283, 0.3526, 0.7627], ["O", 0.8024, 0.9182, 0.9371]]}, "run_times": ["r²SCAN and HSE06 on the channel's crystal in our DFT code (8 atoms): 279 s on 16 vCPUs (AMD EPYC).", "melt, quench and vibrations of the glass with PET-MAD, 6 runs (112 atoms): 1,293 to 2,456 s each on 4 vCPUs (AMD EPYC, Intel Xeon).", "r²SCAN relaxation of the glass in our DFT code, 6 runs (112 atoms): 254 to 1,064 s each on 16 vCPUs (AMD EPYC, Intel Xeon).", "levels of the glass in our DFT code, once with HSE06 and twice with dielectric-dependent PBE0, 6 runs (112 atoms): 406 to 943 s each on 16 vCPUs (AMD EPYC, Intel Xeon).", "melt and quench of the insulator on the channel with PET-MAD, 10 runs (254 atoms): 772 to 2,108 s each on 16 vCPUs (AMD EPYC, Intel Xeon).", "r²SCAN relaxation of the stack in our DFT code, 10 runs (254 atoms): 382 to 795 s each on 16 vCPUs (Intel Xeon)."]}